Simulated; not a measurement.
{"formula": "NiCl2", "space_group": "R-3m", "property": "the electronic and static permittivities, Born charges and optical vibrations at Γ", "method": {"name": "the dielectric response, starting from the crystal as relaxed in PBE0", "program": "our DFT code", "run_in": "PBE0", "as_run": ["Our DFT code calculated the response to a field and the vibrations at Γ by perturbation theory in PBE0, for the relaxed crystal, in its magnetic order. The force constants come from a coarser k-mesh than usual, on which soft polar vibrations come out too soft."], "by_quantity": ["birefringence: PBE0, of the electrons alone, at long wavelengths; in size", "refractive index: PBE0, of the electrons alone, at long wavelengths"], "in_general": "Perturbation theory gives the electronic permittivity and, except in most magnets, the Born charges. Where it can't take the ground state's functional, another stands in. Harmonic vibrations give the ions' part. Against measurements, r²SCAN's electronic permittivity was typically 5% off (HSE06's 2%), at worst 31% high or 66% low, and the top frequency 3%. Across 120 crystals, r²SCAN's static permittivity was typically 4% off below 20, and 21% above. Our DFT code gives the electrons' response and force constants. A repeat uses VASP. Our own scripts take slopes where runs give only forces or Berry phases, impose symmetry and sum rules, find the modes, and apply Gonze and Lee's formulas."}, "notes": ["Our DFT code calculated the response to a field and the vibrations at Γ by perturbation theory in PBE0, for the relaxed crystal, in its magnetic order. The force constants come from a coarser k-mesh than usual, on which soft polar vibrations come out too soft."], "structure": {"cell": {"a": 3.491, "c": 19.877}, "sites": [["Ni", "3a", 0, 0, 0], ["Cl", "6c", 0, 0, 0.2671]], "relaxed_in": "PBE0", "starting_structure": "a measured one from the Crystallography Open Database"}, "values": {"electronic_permittivity": 3.09, "static_permittivity": 4.7, "refractive_index": 1.757, "birefringence": 0.308, "lowest_optical_vibration_at_Γ_in_cm⁻¹": 167, "highest_vibration_at_Γ_without_the_longitudinal_shift_in_cm⁻¹": 285, "highest_vibration_at_Γ_with_the_longitudinal_shift_in_cm⁻¹": 298}, "notes_on_the_results": {"notes": ["Electronic permittivity ε∞, with the ions held: 3.44 in the plane of a and b and 2.39 along c, with a mean of 3.09. Well below the gap and above the vibrations, the mean gives a refractive index of 1.757, and the birefringence is 0.308, with the lower index for a field along c.", "Born charges in e, as means over directions: Ni +1.81 (principal values +0.90, +2.26 and +2.26), Cl −0.90 (principal values −1.13, −1.13 and −0.45).", "Static permittivity, with the ions free and the cell held: 5.79 in the plane of a and b and 2.61 along c, with a mean of 4.73. Of the 1.64 that the ions add to the mean, 1.57 comes from the vibration at 218 cm⁻¹ (kinetic energy 55% Ni and 45% Cl). The polar vibrations' mean frequency, weighted by what each adds and taken over inverse squares, is 220 cm⁻¹.", "Optical vibrations at Γ, without the longitudinal shift, in cm⁻¹: 167 (×2), 218* (×2), 258, 285*. Those marked * are infrared-active. The lowest one's kinetic energy is 100% Cl, and the highest one's 55% Ni and 45% Cl. With the field that a long polar wave brings, the highest frequency in any direction is 298 cm⁻¹."]}, "run_times": {"this_calculation": ["Our DFT code, PBE0 DFPT Γ-point phonons with their ground state (6 atoms, 49 k-points, spin-polarised): 18 min on 16 vCPUs (AMD EPYC).", "Our DFT code, PBE0 single point (6 atoms, 49 k-points, spin-polarised): 26 s on 16 vCPUs (AMD EPYC).", "Our DFT code, PBE0 DFPT permittivity and Born charges with their ground state (6 atoms, 49 k-points, spin-polarised): 3.8 min on 16 vCPUs (AMD EPYC).", "Together these used 5.8 vCPU-hours."]}}